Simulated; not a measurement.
{"formula": "SrIn2P2", "space_group": "P6_3/mmc", "property": "lattice thermal conductivity", "of": {"temperature_K": 600}, "method": {"name": "the phonons' Boltzmann equation with three-phonon, four-phonon and isotope scattering, and wave-like tunnelling between branches, on forces from r²SCAN+rVV10", "program": "The DFT code, phono3py 4.13 and FourPhonon 1.3, with our own scripts for the force constants", "known_error": "In our test of r²SCAN near 300 K on 44 crystals that are bonded in three dimensions, it lay typically 13% above single crystals' measured values and 50% above polycrystals', and one in ten was off by a factor of 2."}, "notes": ["The conductivity is a mean over directions, for the perfect lattice as it is at 0 K, whether or not that survives to this temperature.", "The force constants were fitted to the forces in 68 randomly displaced supercells, with Born charges found by perturbation theory with r²SCAN.", "The strongest bonds set the cubic forces' share, which says little of a loosely held atom.", "The carriers' medians are weighted by the heat that each mode carries, and that of the free path needn't be the product of the other two. These medians follow whichever modes still carry the heat, so more scattering can raise them.", "Branches are counted from the lowest at each wavevector.", "The phonons' mesh has 867 wavevectors, and a listed mode's share of the heat is that of all its equivalent wavevectors together. The modes nearest Γ also stand for the longer waves that the mesh misses, so their shares, and those of the lowest frequencies, depend on the mesh.", "Tunnelling between branches is in the conductivity, and is left out of the shares of the heat and of the medians.", "The grains' walls are taken to scatter every phonon. The values by axis within one grain have the bulk crystal's tunnelling.", "Wavevectors q are in the reciprocal axes of the conventional cell."], "caution": "Some of these results are doubtful; see the notes after them.", "values": {"conductivity_W_per_m_K": 3.6, "conductivity_by_axis_W_per_m_K": {"a": 4.0, "b": 4.0, "c": 2.8}, "isotopically_pure_conductivity_W_per_m_K": 3.6, "conductivity_in_100_nm_grains_W_per_m_K": 2.4, "conductivity_by_axis_within_one_100_nm_grain_W_per_m_K": {"a": 2.7, "b": 2.7, "c": 1.8}, "frequency_below_which_heat_is_carried_in_100_nm_grains_cm-1": {"50%": 63, "90%": 126}, "percent_of_heat_by_the_lowest_three_branches_in_100_nm_grains": 40, "lattice_thermal_diffusivity_mm2_per_s": 2.3, "isochoric_heat_capacity_MJ_per_m3_K": 1.56, "heat_carriers": {"median_free_path_nm": 32, "median_speed_km_per_s": 2.4, "median_lifetime_ps": 16, "percent_of_heat_capacity_that_carries_half_the_heat": 1.1}, "frequency_below_which_heat_is_carried_cm-1": {"50%": 51, "90%": 119}, "percent_of_heat_by_frequency_cm-1": {"0 to 20": 10, "20 to 40": 29, "40 to 60": 24, "60 to 80": 13, "80 to 100": 10, "100 to 120": 4, "120 to 140": 5, "over 140": 4}, "percent_of_heat_by_branch": {"1": 16, "2": 19, "3": 15, "4": 9, "5": 14, "6": 2, "7 to 30": 23}, "modes_that_carry_the_most_heat": [{"branch": 3, "at": "q = (1/17, 0, 0)", "equivalent_wavevectors": 6, "frequency_cm-1": 26, "speed_km_per_s": 4.7, "lifetime_ps": 59, "percent_of_heat": 6.9}, {"branch": 2, "at": "q = (1/17, 0, 1/3)", "equivalent_wavevectors": 12, "frequency_cm-1": 24, "speed_km_per_s": 2.7, "lifetime_ps": 67, "percent_of_heat": 5.2}, {"branch": 2, "at": "q = (1/17, 0, 0)", "equivalent_wavevectors": 6, "frequency_cm-1": 16, "speed_km_per_s": 2.8, "lifetime_ps": 120, "percent_of_heat": 4.7}, {"branch": 5, "at": "q = (1/17, 0, 1/3)", "equivalent_wavevectors": 12, "frequency_cm-1": 38, "speed_km_per_s": 4.3, "lifetime_ps": 20, "percent_of_heat": 3.9}, {"branch": 1, "at": "q = (1/17, 0, 0)", "equivalent_wavevectors": 6, "frequency_cm-1": 14, "speed_km_per_s": 2.6, "lifetime_ps": 92, "percent_of_heat": 3.2}, {"branch": 5, "at": "q = (1/17, 1/17, 1/3)", "equivalent_wavevectors": 12, "frequency_cm-1": 51, "speed_km_per_s": 4.0, "lifetime_ps": 24, "percent_of_heat": 3.1}, {"branch": 1, "at": "q = (1/17, 0, 1/3)", "equivalent_wavevectors": 12, "frequency_cm-1": 22, "speed_km_per_s": 2.6, "lifetime_ps": 35, "percent_of_heat": 2.5}, {"branch": 5, "at": "q = (2/17, 0, 1/3)", "equivalent_wavevectors": 12, "frequency_cm-1": 58, "speed_km_per_s": 4.1, "lifetime_ps": 17, "percent_of_heat": 2.2}], "heat_capacity_weighted_anharmonic_linewidth_percent_of_frequency": 2.8, "cubic_forces_at_classical_thermal_displacements_percent_of_harmonic": 26, "four_phonon_percent_of_heat_carrying_phonons_scattering": 12, "tunnelling_percent_of_conductivity": 3}, "structure": {"cell": {"a": 4.105, "c": 17.855}, "sites": [["Sr", "2a", 0, 0, 0], ["In", "4f", "1/3", "2/3", 0.1722], ["P", "4f", "1/3", "2/3", 0.6087]], "relaxed_in": "r²SCAN+rVV10", "starting_structure": "a measured one from the Crystallography Open Database"}, "ground_state": {"method": "r²SCAN+rVV10", "program": "dft", "energy_above_hull_meV_per_atom": 0, "magnetic_order": "none"}, "notes_on_the_results": {"notes": ["The conductivity would be 16% higher without four-phonon scattering, and 1% lower in the relaxation-time approximation.", "Our own correction for the longest sound waves, which phono3py's mesh samples poorly, gives 12% of the conductivity.", "Tunnelling isn't calculated again for the mean values without four-phonon scattering, with one isotope of each element and in grains, but is held at 0.12 W/(m K).", "By the fitted force constants, the lowest optical mode at Γ is 36 cm⁻¹, moving the atoms mostly perpendicular to c, with 61% of its kinetic energy on In, 25% on Sr and 14% on P; and the lowest mode of the waves that double the cell, at A, is 24 cm⁻¹, moving the atoms mostly perpendicular to c, with 61% of its kinetic energy on In, 23% on Sr and 16% on P. Under 40 cm⁻¹ the fit can be off by tens of cm⁻¹, and can hide a weak instability.", "A separate calculation of its harmonic spectrum, by frozen waves, found no imaginary mode at its own wavevectors.", "The remaining notes are on the crystal's structure and ground state.", "Learned potentials relaxed some other structures of this formula and put them higher, and DFT didn't calculate them, so one may still be lower.", "At its size, the gap in r²SCAN+rVV10 is typically 20 to 40% too narrow, by our tests, and can be under half the real one."]}, "run_times": {"this_property": ["Drawing of randomly displaced supercells: 1 s on 4 vCPUs (AMD EPYC).", "r²SCAN+rVV10 single point, 70 runs: from 5 s (50 atoms, 4 k-points) to 30 s (50 atoms, 24 k-points) on 16 vCPUs (AMD EPYC), summing to 13 min.", "r²SCAN+rVV10 single point, 2 runs (40 atoms, 4 k-points): 18 to 19 s each on 4 vCPUs (AMD EPYC).", "r²SCAN DFPT permittivity and Born charges with their ground state (10 atoms, 243 k-points, further k-points of its own for the field's response): 42 s on 16 vCPUs (AMD EPYC).", "phono3py and FourPhonon, phonon Boltzmann transport with three-phonon scattering and randomly sampled four-phonon processes, after a fit of force constants to given forces (10 atoms, 867 three-phonon q-points): 3.4 min on 16 vCPUs (AMD EPYC).", "Together these used 4.7 vCPU-hours."]}}